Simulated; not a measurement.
{"formula": "TiAu3Zn", "space_group": "C2/m", "property": "Bader charges", "method": {"name": "r²SCAN, with Bader's analysis of the density", "program": "our DFT code", "known_error": "In our tests on over 100 crystals, our DFT code's and VASP's mean charges of an element differed by 0.01 e in the median, and by about 0.3 e at most, in perchlorates, where our DFT code's match a calculation with all the electrons."}, "notes": ["Sites are numbered by element in the order of the structure's list, and are given only where an element's atoms differ by 0.05 e or more.", "A Bader charge is not an oxidation state: in a salt it's usually smaller, and in an alloy it also counts how the atoms share the space.", "Our own script averages the atoms' charges, and gives any maximum of the density on a bond between two like atoms of a non-metal or metalloid to those atoms.", "Electrons between the atoms, as in an electride, count as an atom's unless the density has a maximum there.", "The values leave out spin–orbit coupling.", "The remaining notes are on the crystal's structure and ground state.", "r²SCAN can give a metal moments that are too large, or that the real one lacks, and can choose the wrong order."], "values": {"mean_charges_e": {"Ti": 1.35, "Au": -0.65, "Zn": 0.59}, "charges_of_unlike_sites_e": {"Au1": -0.52, "Au2": -0.65, "Au3": -0.77}, "mean_basin_volumes_Å3": {"Ti": 10.9, "Au": 20.1, "Zn": 11.7}}, "structure": {"cell": {"a": 9.285, "b": 4.003, "c": 8.938, "beta": 94.21}, "sites": [["Ti", "4i", 0.1538, 0, 0.0593], ["Au", "4i", 0.0772, 0, 0.3673], ["Au", "4i", 0.2365, 0, 0.7497], ["Au", "4i", 0.4555, 0, 0.1479], ["Zn", "4i", 0.3632, 0, 0.4389]], "relaxed_in": "r²SCAN", "starting_structure": "a calculated one from the Alexandria database"}, "ground_state": {"method": "r²SCAN", "program": "our DFT code", "energy_above_hull_meV_per_atom": 78, "magnetic_order": "ferromagnetic"}, "run_times": {"this_property": ["Our DFT code, r²SCAN single point with Bader charges (10 atoms, 576 k-points, spin-polarised): 99 s on 16 vCPUs (Intel Xeon)."]}}